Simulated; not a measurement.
{"formula": "KCuS", "space_group": "Pnma", "property": "point defect", "of": {"defect": "interstitial S"}, "method": {"name": "HSE06 supercell at one k-point, with the atoms held where r²SCAN+rVV10 left them after a search in PBEsol, and corrected for its size", "program": "VASP 6.6.1, with our DFT code for the band gap and the permittivities, and pydefect 0.10.1 for the correction"}, "notes": ["Charges from 0 to −2 were calculated, in a supercell of 48 atoms whose images lie 12.1 Å apart. There, at one mean-value k-point, away from Γ, VASP relaxed nine defect structures with PBEsol, and then, with r²SCAN+rVV10, the best at each charge that the defect held. A relaxation stops, often at its first step in the second functional, once it is predicted to gain under 4 meV more in the first or 8 meV in the second, and that gain is counted. One that runs out of steps may have up to 50 meV left. The size correction (after Kumagai and Oba) uses a static permittivity of 5.1 to 6.7 by axis.", "Each charge's spin was chosen at a k-point that splits degenerate levels, and in PBEsol unless another came close there, so a higher one may be the true one. Only its likeliest places were calculated, so a lower one may have been missed. Only the nearest neighbours are listed, so longer bonds may be left out.", "The remaining notes are on the crystal's structure and ground state.", "A real form can lie above another if it is made at high pressure or temperature. DFT can also misrank two forms, as r²SCAN puts rutile above anatase, and hcp Co above bcc.", "r²SCAN+rVV10 puts Cu's and Ag's filled d levels too high, so such a compound's gap is typically 0.6 to 1.1 eV too narrow, and can close."], "caution": "Some of these results are doubtful; see the notes after them.", "structure": {"cell": {"a": 10.629, "b": 5.224, "c": 6.179}, "sites": [["K", "4c", 0.1556, 0.25, 0.4791], ["Cu", "4a", 0, 0, 0], ["S", "4c", 0.4114, 0.25, 0.7278]], "relaxed_in": "r²SCAN+rVV10", "starting_structure": "a calculated one from the Materials Project"}, "values": {"host_band_gap_eV": 2.94, "stable_charges": [0, -1, -2], "further_charges_may_be_stable": true, "transition_levels": [{"charges": "0/-1", "above_valence_band_eV": 1.41, "below_conduction_band_eV": 1.53}, {"charges": "-1/-2", "above_valence_band_eV": 2.51, "below_conduction_band_eV": 0.43}]}, "ground_state": {"method": "r²SCAN+rVV10", "program": "our DFT code", "energy_above_hull_meV_per_atom": 24, "magnetic_order": "none"}, "notes_on_the_results": {"notes": ["VASP then ran HSE06 on four of the defect's structures and on the perfect cell, with the atoms held. Those are the states that were stable in r²SCAN or might become so, and the hybrid hasn't tested any other charge. The valence-band top is the perfect cell's highest level, moved by r²SCAN's step from its k-point to the true top, and the gap of 2.9 eV is HSE06's by our DFT code.", "As the Fermi level rises through the gap, the defect's charge goes from 0 to −1, then −2. (0/−1) lies 1.41 eV above the valence-band top and 1.53 eV below the conduction-band bottom. (−1/−2) lies 2.51 eV above the valence-band top and 0.43 eV below the conduction-band bottom. No positive state was found to be stable in the gap.", "Counting from the valence-band top, the study from r²SCAN+rVV10's energies, in the same gap, has (0/−1) at 1.46 eV; (−1/−2) at 2.51 eV.", "At a charge of −2, it has 2 Cu at 2.31 Å and 4 K at 2.96 to 3.05 Å. At a charge of −1, with one unpaired electron and 87% of the atoms' spin on two S and two Cu, it has 2 Cu at 2.26 Å and 4 K at 2.98 to 3.08 Å. At a charge of 0, it has 2 Cu at 2.34 Å, 1 S at 2.55 Å and 3 K at 2.96 to 3.10 Å.", "No run was made at a positive charge, since the search stops where PBEsol shows no level of the defect's own for more holes, so such a state isn't ruled out.", "HSE06 often makes so wide a gap too narrow, by a few tenths of an eV or, in the widest, by over 2 eV, so levels may lie further from one edge or both than is given, and one just inside the true gap may be missed.", "The remaining notes are on the crystal's structure and ground state.", "Another structure of this formula, one from Alexandria in space group Cmcm, lies 12 meV per atom below the crystal."], "on_the_method": {"known_error": "This sort of defect wasn't checked systematically, but donors' levels deeper than 0.1 eV were 0.3 eV from measured ones on average, and anion vacancies' 0.5 eV."}}, "run_times": {"this_property": ["Our DFT code, r²SCAN single point, 2 runs (12 atoms): 11 s (36 k-points) and 14 s (108 k-points) on 4 vCPUs (AMD EPYC).", "Our DFT code, r²SCAN single point with band energies (12 atoms, 36 k-points, bands at 67 k-points): 7 s on 16 vCPUs (AMD EPYC).", "Our DFT code, r²SCAN single point with band energies (12 atoms, 36 k-points, bands at 15 k-points): 12 s on 4 vCPUs (AMD EPYC).", "Our DFT code, HSE06 single point with band energies (12 atoms, 32 k-points, bands at 1 k-point): 89 s on 16 vCPUs (AMD EPYC).", "Our DFT code, r²SCAN single point with band energies (12 atoms, 64 k-points, bands at 4 k-points): 13 s on 4 vCPUs (AMD EPYC).", "Our DFT code, r²SCAN DFPT Γ-point phonons, permittivity and Born charges with their ground state (12 atoms, 48 k-points, further k-points of its own for the field's response): 76 s on 16 vCPUs (AMD EPYC).", "pydefect, finite-size charge corrections, 14 runs: 2 to 3 s each on 4 vCPUs, summing to 32 s.", "Its runs, timed or not, include those on the perfect crystal, and the semilocal search for the defect's structures."]}}